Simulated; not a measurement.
{"formula": "PbTaSe2", "space_group": "P-6m2", "property": "sound speeds, the Debye temperature, and rough estimates of the thermal conductivity", "method": {"name": "Christoffel's equation for sound, starting from the crystal as relaxed in r²SCAN", "program": "VASP 6.6.1", "run_in": "r²SCAN", "by_quantity": ["Debye temperature, longitudinal speed of sound, transverse speed of sound: r²SCAN, from the elastic constants"], "in_general": "The elastic constants, from strained cells in the ground state's own method, give the speeds and the Debye temperature. Cahill's model gives the conductivity of a glass, and Slack's formula a rough one for the crystal, with no scattering calculated and the anharmonicity guessed from Poisson's ratio. In our test on 51 measured crystals, with r²SCAN's elastic constants, Slack's was typically off by a factor of 2.6, either way. The ground state's own program gives the stresses. Our own scripts fit the elastic constants to them, and apply the published formulas."}, "values": {"longitudinal_sound_speed_of_a_polycrystal_in_km/s": 3.26, "shear_sound_speed_of_a_polycrystal_in_km/s": 1.61, "Debye_mean_of_the_sound_speeds_in_km/s": 1.63, "highest_sound_speed_in_any_direction_in_km/s": 4.06, "lowest_sound_speed_in_any_direction_in_km/s": 0.82, "acoustic_impedance_of_a_polycrystal_in_MRayl": 30.1, "Debye_temperature_from_the_elastic_constants_in_K": 167, "least_lattice_thermal_conductivity_at_300_K_by_Cahill's_model_in_W/(m_K)": 0.41, "lattice_thermal_conductivity_at_300_K_by_Slack's_formula_in_W/(m_K)": null}, "structure": {"cell": {"a": 3.469, "c": 9.409}, "sites": [["Pb", "1a", 0, 0, 0], ["Ta", "1d", "1/3", "2/3", 0.5], ["Se", "2g", 0, 0, 0.3252]], "relaxed_in": "r²SCAN", "starting_structure": "a measured one from the Crystallography Open Database"}, "notes_on_the_results": {"notes": ["Sound, from the elastic constants by VASP's r²SCAN: in a polycrystal 3.26 km/s lengthwise and 1.61 in shear, from a bulk modulus of 66.1 GPa, a shear modulus of 24.0 GPa and a density of 9.25 g/cm³. Its acoustic impedance is 30.1 MRayl.", "The three waves' speeds in km/s are 3.85, 2.26 and 0.82 along a; 4.06, 0.82 and 0.82 along c. Over all directions they range from 0.82 to 4.06.", "Debye temperature: 167 K, from a mean speed of 1.63 km/s, which is over the single crystal's directions and weights the slowest waves most.", "Cahill's model gives 0.41 W/(m K) at 300 K for the conductivity that its lattice would have as a glass, which is roughly the least that it could have.", "In r²SCAN it is a metal, whose electrons carry and scatter heat, so Slack's estimate is left out."]}, "run_times": {"this_calculation": ["The learned potential PET-OMat, finite-difference Hessian to precondition DFT's relaxation, 4 runs (4 atoms): 8 to 10 s each on 4 vCPUs (Intel Xeon), summing to 35 s.", "VASP, r²SCAN relaxation in a fixed cell for the elastic constants, 2 runs (4 atoms, 3,528 k-points): 4.7 min (2 steps) and 6.5 min (3 steps) on 16 vCPUs.", "VASP, r²SCAN relaxation in a fixed cell for the elastic constants, 2 runs (4 atoms, 3,528 k-points, 4 steps): 17 to 20 min each on 32 vCPUs.", "Together these used 22 vCPU-hours."]}}